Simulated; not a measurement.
{"material": "amorphous Y₂O₃ on AlGaAs₂", "family": "amorphous insulators on silicon, germanium and other cubic channels", "design": {"channel": "AlGaAs2", "host": "Y", "guest": null, "share": 0.1, "nitrogen": 0}, "what": "one periodic stack of amorphous Y₂O₃ and AlGaAs₂(001), with two interfaces", "formula": "Al24Ga24Y50As40O87", "method": "A stack is periodic, with two abrupt interfaces on AlGaAs₂(001), and has no native oxide, interlayer, hydrogen or fixed charge. Both of the channel's faces end in Al and Ga. The insulator has just enough extra anions to take the electrons of the faces' cut bonds. The channel is an unstrained, ordered cell of eight atoms, and not a random alloy. The insulator was melted and quenched between the faces by the learned potential PET-MAD, with every mass set to 25 u, under restraints that keep the channel whole, its back bonds free of anions, the anions apart and the film unpolarised. Then r²SCAN relaxed it for up to about eight steps at one k-point, with the channel's inner planes held, and lined up the two sides by the potentials at their atoms. The insulator's edges are medians over 6 cells of the glass alone, which PET-MAD quenched and r²SCAN relaxed. They are from PBE0 with 1/ε∞ of exact exchange, in one snapshot of PET-MAD's zero-point and 300 K vibrations. The channel's edges are HSE06's at r²SCAN's lattice, with the valence edge raised as spin–orbit coupling raises r²SCAN's. The code is our DFT code, but for the channel's lattice and spin–orbit shift and the glass's ε∞, which are VASP's.", "check_against_measurements": {"summary": "This method failed its check, against internal photoemission from one group on 12 channels and photoemission from seven groups on silicon. Between channels, a change in the insulator's conduction edge over the channel's valence edge was 0.68 eV off (root mean square), where 0.5 was allowed and predicting no change gives 0.70. A change of insulator was 0.69 eV off for electrons, against 0.64, and 0.87 for holes, against 0.92. Without silica, both were about twice as far off as predicting no change. Against internal photoemission, the conduction edges of insulators other than silica lay 0.5 eV too low on silicon, on average, and 0.5 eV too high on germanium. Barriers for holes were 0.7 eV too high on average, and Al₂O₃'s and HfO₂'s on silicon 0.9 to 2.3 eV too high. Nine of the alloy channels weren't compared, SiGe among them. The channel's gap, which the barrier for electrons subtracts, is unchecked, as are the density, the permittivity and the bonds.", "properties": {}}, "caveats": ["The potential feels no long-range field, and it sets where the ions near the interface end up, and so the interface's dipole. Melting eight pairs again in r²SCAN moved their mean barriers by up to 0.7 eV, and the standard errors leave that out.", "A stack has a gap if r²SCAN gives it over 0.3 eV at its one k-point. The others are averaged in, and the mean is unsound if they are the majority.", "By our own rule, a cell is partly crystallised if its cations' strongest Bragg peak is over half a perfect crystal's. Glassy ones have 0.15 to 0.4 of it, and some lie between.", "The hybrid's gaps of these glasses can miss those of real films by about 2 eV either way. Silica's is 9.9 eV against a measured 8.9 (Afanas'ev and Stesmans, 2000)."], "this_stack": {"electron_barrier_ev": 1.165, "hole_barrier_ev": 2.563, "r2scan_gap_at_one_k_point_ev": 1.928}, "mean_of_all_stacks": {"electron_barrier_ev": 1.066, "hole_barrier_ev": 2.662, "percent_with_a_gap": 100.0}, "partly_crystallised": false, "strongest_bragg_peak_of_the_cations": 0.468, "mean_atom_of_the_channel_faces": {"bonds_to_insulator_anions": 2.062, "bonds_to_insulator_cations": 0.0, "bonds_along_the_face": 0.0, "share_with_under_four_bonds": 0.188}, "largest_force_left_ev_angstrom": 0.225, "quench_ps": 13.8, "structure_from_learned_potential": {"lattice_angstrom": [[11.347, 0.0, 0.0], [0.0, 11.347, 0.0], [0.0, 0.0, 32.292]], "sites_fractional": [["Al", 0.0343, 0.032, 0.4648], ["Ga", 0.2274, 0.2538, 0.4273], ["Al", 0.0256, 0.5099, 0.4409], ["Ga", 0.2357, 0.7343, 0.4316], ["Al", 0.5111, 0.0411, 0.436], ["Ga", 0.7167, 0.2336, 0.4181], ["Al", 0.5885, 0.5301, 0.4751], ["Ga", 0.7784, 0.7523, 0.4439], ["As", 0.1125, 0.3856, 0.3868], ["As", 0.3742, 0.1377, 0.3908], ["As", 0.1125, 0.8874, 0.3995], ["As", 0.3858, 0.613, 0.3995], ["As", 0.6106, 0.4053, 0.3996], ["As", 0.8812, 0.1131, 0.3998], ["As", 0.6256, 0.8753, 0.4013], ["As", 0.8866, 0.6269, 0.3967], ["Al", 0.9932, 0.2449, 0.3506], ["Ga", 0.246, 0.9957, 0.3523], ["Al", 0.0047, 0.7564, 0.3523], ["Ga", 0.2567, 0.5065, 0.3507], ["Al", 0.5037, 0.2629, 0.3509], ["Ga", 0.7501, 0.996, 0.3527], ["Al", 0.4972, 0.7474, 0.354], ["Ga", 0.7535, 0.5059, 0.3527], ["As", 0.1246, 0.125, 0.3075], ["As", 0.3754, 0.375, 0.3075], ["As", 0.1246, 0.625, 0.3075], ["As", 0.3754, 0.875, 0.3075], ["As", 0.6246, 0.125, 0.3075], ["As", 0.8754, 0.375, 0.3075], ["As", 0.6246, 0.625, 0.3075], ["As", 0.8754, 0.875, 0.3075], ["Al", 0.0, 0.0, 0.2636], ["Ga", 0.25, 0.25, 0.2636], ["Al", 0.0, 0.5, 0.2636], ["Ga", 0.25, 0.75, 0.2636], ["Al", 0.5, 0.0, 0.2636], ["Ga", 0.75, 0.25, 0.2636], ["Al", 0.5, 0.5, 0.2636], ["Ga", 0.75, 0.75, 0.2636], ["As", 0.1246, 0.375, 0.2196], ["As", 0.3754, 0.125, 0.2196], ["As", 0.1246, 0.875, 0.2196], ["As", 0.3754, 0.625, 0.2196], ["As", 0.6246, 0.375, 0.2196], ["As", 0.8754, 0.125, 0.2196], ["As", 0.6246, 0.875, 0.2196], ["As", 0.8754, 0.625, 0.2196], ["Al", 0.0, 0.25, 0.1757], ["Ga", 0.25, 0.0, 0.1757], ["Al", 0.0, 0.75, 0.1757], ["Ga", 0.25, 0.5, 0.1757], ["Al", 0.5, 0.25, 0.1757], ["Ga", 0.75, 0.0, 0.1757], ["Al", 0.5, 0.75, 0.1757], ["Ga", 0.75, 0.5, 0.1757], ["As", 0.1246, 0.125, 0.1318], ["As", 0.3754, 0.375, 0.1318], ["As", 0.1246, 0.625, 0.1318], ["As", 0.3754, 0.875, 0.1318], ["As", 0.6246, 0.125, 0.1318], ["As", 0.8754, 0.375, 0.1318], ["As", 0.6246, 0.625, 0.1318], ["As", 0.8754, 0.875, 0.1318], ["Al", 0.9986, 0.0011, 0.0865], ["Ga", 0.2498, 0.2485, 0.0884], ["Al", 0.9978, 0.503, 0.0868], ["Ga", 0.2449, 0.7543, 0.086], ["Al", 0.5038, 0.9949, 0.0882], ["Ga", 0.7459, 0.2541, 0.0862], ["Al", 0.5008, 0.5007, 0.087], ["Ga", 0.7467, 0.7524, 0.0852], ["As", 0.121, 0.3685, 0.0438], ["As", 0.382, 0.1258, 0.0468], ["As", 0.124, 0.8864, 0.0389], ["As", 0.3727, 0.623, 0.0445], ["As", 0.6196, 0.3814, 0.0393], ["As", 0.8673, 0.1207, 0.043], ["As", 0.6096, 0.8643, 0.0396], ["As", 0.8798, 0.6338, 0.04], ["Al", 0.9741, 0.2658, 0.0008], ["Ga", 0.2871, 0.9883, 0.0001], ["Al", 0.0265, 0.7374, 0.9939], ["Ga", 0.2318, 0.5115, 0.0034], ["Al", 0.504, 0.2325, 0.9974], ["Ga", 0.7132, 0.0171, 0.0018], ["Al", 0.4609, 0.7522, 0.9924], ["Ga", 0.7723, 0.4898, 0.9987], ["Y", 0.8896, 0.9774, 0.7519], ["O", 0.1684, 0.2627, 0.8743], ["O", 0.6765, 0.8639, 0.6949], ["Y", 0.2901, 0.9342, 0.9038], ["O", 0.4231, 0.1266, 0.5577], ["O", 0.1303, 0.1485, 0.4555], ["O", 0.7788, 0.101, 0.713], ["Y", 0.8267, 0.4933, 0.5256], ["O", 0.197, 0.6553, 0.6372], ["Y", 0.5619, 0.7523, 0.6538], ["O", 0.2862, 0.7814, 0.4836], ["Y", 0.9528, 0.0368, 0.9329], ["Y", 0.2878, 0.9945, 0.5231], ["O", 0.8589, 0.4858, 0.7255], ["O", 0.4185, 0.8625, 0.5498], ["O", 0.9386, 0.6284, 0.6456], ["Y", 0.486, 0.7951, 0.4935], ["O", 0.1694, 0.1489, 0.5467], ["O", 0.8386, 0.1513, 0.8946], ["Y", 0.368, 0.6191, 0.8341], ["O", 0.6143, 0.328, 0.5837], ["Y", 0.5586, 0.982, 0.5788], ["Y", 0.5242, 0.4983, 0.5736], ["O", 0.8854, 0.3531, 0.8472], ["O", 0.2637, 0.4224, 0.7187], ["O", 0.4073, 0.3786, 0.5378], ["Y", 0.3276, 0.0275, 0.6689], ["O", 0.4616, 0.1466, 0.6965], ["Y", 0.3186, 0.5187, 0.6623], ["Y", 0.7958, 0.2962, 0.7179], ["O", 0.2037, 0.6401, 0.5519], ["O", 0.9656, 0.0948, 0.7997], ["O", 0.4676, 0.4841, 0.873], ["O", 0.8934, 0.3987, 0.5795], ["O", 0.6822, 0.6123, 0.6774], ["O", 0.4447, 0.6306, 0.6144], ["Y", 0.0718, 0.5415, 0.5943], ["Y", 0.5372, 0.7814, 0.8966], ["Y", 0.1679, 0.6245, 0.9188], ["Y", 0.7812, 0.2269, 0.5923], ["Y", 0.0615, 0.6781, 0.7966], ["O", 0.9593, 0.4256, 0.4799], ["O", 0.4666, 0.4651, 0.785], ["O", 0.6511, 0.4137, 0.5026], ["O", 0.8599, 0.8438, 0.4821], ["Y", 0.294, 0.2686, 0.5817], ["O", 0.9343, 0.1241, 0.6154], ["Y", 0.341, 0.8002, 0.7413], ["Y", 0.0569, 0.2416, 0.6502], ["O", 0.9911, 0.5046, 0.908], ["Y", 0.8573, 0.6598, 0.9069], ["O", 0.7397, 0.5247, 0.9417], ["O", 0.6909, 0.1238, 0.5416], ["O", 0.6462, 0.3215, 0.9025], ["O", 0.623, 0.1404, 0.4556], ["O", 0.6204, 0.146, 0.8452], ["Y", 0.3084, 0.7655, 0.5943], ["Y", 0.8367, 0.3548, 0.9148], ["Y", 0.8004, 0.9604, 0.6446], ["O", 0.3201, 0.7413, 0.8926], ["O", 0.1221, 0.4214, 0.6462], ["O", 0.9235, 0.8765, 0.6899], ["O", 0.6071, 0.1315, 0.9795], ["Y", 0.6079, 0.0124, 0.727], ["O", 0.6737, 0.8429, 0.6079], ["Y", 0.2823, 0.5061, 0.508], ["O", 0.4295, 0.2147, 0.8002], ["Y", 0.5719, 0.5492, 0.7351], ["O", 0.3709, 0.8662, 0.9731], ["O", 0.0875, 0.9847, 0.8897], ["O", 0.6581, 0.098, 0.6274], ["Y", 0.0897, 0.7488, 0.5128], ["O", 0.472, 0.5905, 0.505], ["Y", 0.5475, 0.3375, 0.8336], ["O", 0.8668, 0.3619, 0.9834], ["O", 0.0519, 0.6586, 0.726], ["Y", 0.5497, 0.2476, 0.5234], ["Y", 0.5311, 0.4623, 0.9335], ["Y", 0.1261, 0.0998, 0.8404], ["O", 0.518, 0.6641, 0.9529], ["O", 0.4281, 0.3007, 0.9573], ["O", 0.9373, 0.1016, 0.5037], ["O", 0.714, 0.633, 0.7697], ["O", 0.9889, 0.2781, 0.7097], ["O", 0.5234, 0.7453, 0.8303], ["Y", 0.7926, 0.5128, 0.6335], ["Y", 0.8343, 0.4869, 0.7963], ["O", 0.1614, 0.4005, 0.5536], ["Y", 0.8363, 0.6922, 0.7155], ["O", 0.9919, 0.7641, 0.9416], ["O", 0.4487, 0.9479, 0.7583], ["O", 0.7552, 0.3269, 0.653], ["O", 0.2225, 0.8856, 0.697], ["Y", 0.4045, 0.311, 0.7431], ["O", 0.7239, 0.7814, 0.8831], ["O", 0.032, 0.4833, 0.7885], ["O", 0.5617, 0.3733, 0.7079], ["O", 0.2506, 0.4653, 0.9476], ["O", 0.647, 0.8854, 0.5224], ["O", 0.0352, 0.2065, 0.9557], ["O", 0.2328, 0.3522, 0.4728], ["O", 0.4314, 0.9013, 0.635], ["O", 0.2243, 0.1586, 0.6379], ["O", 0.7716, 0.9844, 0.9498], ["Y", 0.7604, 0.0178, 0.4917], ["O", 0.2587, 0.0732, 0.9517], ["O", 0.4081, 0.38, 0.6267], ["O", 0.1396, 0.6376, 0.9873], ["O", 0.8975, 0.8917, 0.5856], ["O", 0.7075, 0.5856, 0.5755], ["O", 0.2903, 0.0106, 0.8412], ["O", 0.495, 0.9707, 0.8917], ["O", 0.1783, 0.8968, 0.5761], ["Y", 0.4708, 0.0317, 0.8218], ["Y", 0.23, 0.2638, 0.9392], ["Y", 0.6444, 0.105, 0.9119], ["Y", 0.0293, 0.0158, 0.5659], ["Y", 0.805, 0.1799, 0.8265], ["Y", 0.7302, 0.7786, 0.815], ["O", 0.7196, 0.3251, 0.7863], ["O", 0.9039, 0.7968, 0.7748], ["Y", 0.5575, 0.2678, 0.6505], ["Y", 0.7812, 0.7701, 0.5555], ["O", 0.6909, 0.647, 0.4774], ["O", 0.4351, 0.9842, 0.4769], ["Y", 0.0776, 0.7693, 0.6728], ["O", 0.128, 0.6143, 0.4608], ["O", 0.1004, 0.9389, 0.501], ["O", 0.8826, 0.6375, 0.8388], ["O", 0.1768, 0.5764, 0.8524], ["O", 0.9434, 0.6435, 0.5423], ["Y", 0.0776, 0.2793, 0.5072], ["O", 0.435, 0.6617, 0.7051], ["Y", 0.0644, 0.4587, 0.7202], ["O", 0.715, 0.9679, 0.7853], ["O", 0.2496, 0.7186, 0.7893], ["Y", 0.0698, 0.42, 0.8534]]}, "structure_after_r2scan": {"lattice_angstrom": [[11.347, 0.0, 0.0], [0.0, 11.347, 0.0], [0.0, 0.0, 32.292]], "sites_fractional": [["Al", 0.0544, 0.0164, 0.4729], ["Ga", 0.2388, 0.2414, 0.4311], ["Al", 0.0329, 0.4973, 0.4401], ["Ga", 0.2426, 0.7251, 0.4291], ["Al", 0.5298, 0.0378, 0.4343], ["Ga", 0.7296, 0.2337, 0.4192], ["Al", 0.602, 0.5275, 0.4759], ["Ga", 0.7903, 0.745, 0.4456], ["As", 0.1229, 0.3712, 0.3885], ["As", 0.3845, 0.1332, 0.3914], ["As", 0.1159, 0.8837, 0.4027], ["As", 0.3894, 0.6076, 0.3971], ["As", 0.6184, 0.4018, 0.4011], ["As", 0.8884, 0.1124, 0.3996], ["As", 0.6363, 0.8678, 0.4016], ["As", 0.8939, 0.6207, 0.3969], ["Al", 0.994, 0.2444, 0.3502], ["Ga", 0.2475, 0.9965, 0.3532], ["Al", 0.0058, 0.757, 0.3531], ["Ga", 0.2555, 0.503, 0.3503], ["Al", 0.506, 0.2645, 0.3511], ["Ga", 0.7536, 0.9983, 0.3529], ["Al", 0.4983, 0.7471, 0.3536], ["Ga", 0.755, 0.5057, 0.3527], ["As", 0.1246, 0.125, 0.3075], ["As", 0.3754, 0.375, 0.3075], ["As", 0.1246, 0.625, 0.3075], ["As", 0.3754, 0.875, 0.3075], ["As", 0.6246, 0.125, 0.3075], ["As", 0.8754, 0.375, 0.3075], ["As", 0.6246, 0.625, 0.3075], ["As", 0.8754, 0.875, 0.3075], ["Al", 0.0, 0.0, 0.2636], ["Ga", 0.25, 0.25, 0.2636], ["Al", 0.0, 0.5, 0.2636], ["Ga", 0.25, 0.75, 0.2636], ["Al", 0.5, 0.0, 0.2636], ["Ga", 0.75, 0.25, 0.2636], ["Al", 0.5, 0.5, 0.2636], ["Ga", 0.75, 0.75, 0.2636], ["As", 0.1246, 0.375, 0.2196], ["As", 0.3754, 0.125, 0.2196], ["As", 0.1246, 0.875, 0.2196], ["As", 0.3754, 0.625, 0.2196], ["As", 0.6246, 0.375, 0.2196], ["As", 0.8754, 0.125, 0.2196], ["As", 0.6246, 0.875, 0.2196], ["As", 0.8754, 0.625, 0.2196], ["Al", 0.0, 0.25, 0.1757], ["Ga", 0.25, 0.0, 0.1757], ["Al", 0.0, 0.75, 0.1757], ["Ga", 0.25, 0.5, 0.1757], ["Al", 0.5, 0.25, 0.1757], ["Ga", 0.75, 0.0, 0.1757], ["Al", 0.5, 0.75, 0.1757], ["Ga", 0.75, 0.5, 0.1757], ["As", 0.1246, 0.125, 0.1318], ["As", 0.3754, 0.375, 0.1318], ["As", 0.1246, 0.625, 0.1318], ["As", 0.3754, 0.875, 0.1318], ["As", 0.6246, 0.125, 0.1318], ["As", 0.8754, 0.375, 0.1318], ["As", 0.6246, 0.625, 0.1318], ["As", 0.8754, 0.875, 0.1318], ["Al", 0.0009, 0.9988, 0.0867], ["Ga", 0.252, 0.2464, 0.0889], ["Al", 0.9993, 0.5019, 0.0868], ["Ga", 0.2472, 0.7519, 0.086], ["Al", 0.5053, 0.9936, 0.0878], ["Ga", 0.7478, 0.2527, 0.0865], ["Al", 0.503, 0.4983, 0.087], ["Ga", 0.7483, 0.7508, 0.0854], ["As", 0.124, 0.3666, 0.0451], ["As", 0.3845, 0.1263, 0.0469], ["As", 0.1274, 0.8845, 0.0389], ["As", 0.3761, 0.621, 0.0448], ["As", 0.6238, 0.3789, 0.0395], ["As", 0.8709, 0.1202, 0.0442], ["As", 0.6131, 0.8623, 0.0398], ["As", 0.8826, 0.6331, 0.0401], ["Al", 0.9798, 0.2636, 0.0022], ["Ga", 0.2925, 0.9854, 0.0007], ["Al", 0.0327, 0.7318, 0.9947], ["Ga", 0.2365, 0.5063, 0.0042], ["Al", 0.5104, 0.2293, 0.9975], ["Ga", 0.7204, 0.0149, 0.0026], ["Al", 0.4657, 0.7478, 0.9926], ["Ga", 0.7777, 0.4865, 0.9987], ["Y", 0.895, 0.971, 0.7522], ["O", 0.1734, 0.2575, 0.8744], ["O", 0.6863, 0.8573, 0.6942], ["Y", 0.3, 0.93, 0.9048], ["O", 0.4296, 0.1294, 0.5585], ["O", 0.164, 0.1236, 0.4646], ["O", 0.7844, 0.0964, 0.7143], ["Y", 0.8358, 0.4855, 0.5255], ["O", 0.2079, 0.6511, 0.6377], ["Y", 0.5723, 0.744, 0.6534], ["O", 0.2913, 0.7749, 0.4803], ["Y", 0.9629, 0.0361, 0.9335], ["Y", 0.3025, 0.0219, 0.5169], ["O", 0.8695, 0.4806, 0.7245], ["O", 0.4043, 0.8761, 0.5482], ["O", 0.9469, 0.6259, 0.6444], ["Y", 0.481, 0.796, 0.4941], ["O", 0.1757, 0.1471, 0.5521], ["O", 0.8501, 0.1475, 0.8947], ["Y", 0.3746, 0.6171, 0.8365], ["O", 0.6236, 0.3193, 0.5838], ["Y", 0.565, 0.9752, 0.5789], ["Y", 0.5352, 0.4932, 0.5739], ["O", 0.8954, 0.349, 0.8471], ["O", 0.2755, 0.4171, 0.7184], ["O", 0.4164, 0.3781, 0.5381], ["Y", 0.3186, 0.0123, 0.6634], ["O", 0.4639, 0.1341, 0.6936], ["Y", 0.3287, 0.517, 0.663], ["Y", 0.8039, 0.2901, 0.7176], ["O", 0.2043, 0.6506, 0.5507], ["O", 0.9745, 0.0859, 0.8005], ["O", 0.4798, 0.4779, 0.872], ["O", 0.905, 0.3844, 0.5786], ["O", 0.6933, 0.603, 0.6764], ["O", 0.4511, 0.6305, 0.6121], ["Y", 0.0813, 0.5462, 0.5948], ["Y", 0.5481, 0.7769, 0.8971], ["Y", 0.1716, 0.6202, 0.9199], ["Y", 0.7912, 0.2169, 0.5921], ["Y", 0.0727, 0.6735, 0.7949], ["O", 0.9686, 0.4169, 0.4806], ["O", 0.4798, 0.452, 0.7829], ["O", 0.6578, 0.4094, 0.5042], ["O", 0.8771, 0.834, 0.4838], ["Y", 0.3026, 0.2728, 0.5838], ["O", 0.9415, 0.1139, 0.6181], ["Y", 0.3587, 0.7923, 0.7431], ["Y", 0.0604, 0.2451, 0.6488], ["O", 0.9999, 0.4981, 0.9085], ["Y", 0.8659, 0.6541, 0.9065], ["O", 0.7486, 0.5205, 0.9414], ["O", 0.6978, 0.1154, 0.5419], ["O", 0.6579, 0.3147, 0.9041], ["O", 0.6389, 0.1361, 0.4558], ["O", 0.6314, 0.142, 0.8458], ["Y", 0.3143, 0.7658, 0.5953], ["Y", 0.8491, 0.35, 0.9152], ["Y", 0.8087, 0.952, 0.6439], ["O", 0.3297, 0.7364, 0.8934], ["O", 0.13, 0.4231, 0.6465], ["O", 0.9336, 0.8725, 0.6898], ["O", 0.6129, 0.127, 0.9803], ["Y", 0.6126, 0.0067, 0.7251], ["O", 0.6817, 0.8356, 0.6071], ["Y", 0.2888, 0.504, 0.5081], ["O", 0.4429, 0.205, 0.7982], ["Y", 0.5859, 0.5372, 0.7341], ["O", 0.3747, 0.8621, 0.9742], ["O", 0.0983, 0.9809, 0.8909], ["O", 0.6658, 0.0887, 0.6273], ["Y", 0.0848, 0.7378, 0.5067], ["O", 0.4828, 0.5903, 0.5039], ["Y", 0.5569, 0.3314, 0.8316], ["O", 0.8723, 0.3586, 0.9844], ["O", 0.0627, 0.6558, 0.7247], ["Y", 0.5602, 0.2442, 0.5237], ["Y", 0.5433, 0.456, 0.9328], ["Y", 0.1359, 0.0927, 0.8408], ["O", 0.5257, 0.6605, 0.9533], ["O", 0.436, 0.2982, 0.9572], ["O", 0.9495, 0.094, 0.5038], ["O", 0.7237, 0.6258, 0.769], ["O", 0.9989, 0.2762, 0.7091], ["O", 0.5319, 0.7395, 0.8312], ["Y", 0.8047, 0.5042, 0.6337], ["Y", 0.8458, 0.4821, 0.7955], ["O", 0.1713, 0.4028, 0.5547], ["Y", 0.8513, 0.6867, 0.7138], ["O", 0.002, 0.7536, 0.9417], ["O", 0.4678, 0.9364, 0.7611], ["O", 0.7675, 0.3171, 0.6522], ["O", 0.2355, 0.8829, 0.7038], ["Y", 0.4152, 0.2989, 0.7411], ["O", 0.7336, 0.7754, 0.8826], ["O", 0.0432, 0.4794, 0.7877], ["O", 0.5792, 0.3568, 0.7083], ["O", 0.2522, 0.4596, 0.9485], ["O", 0.651, 0.876, 0.5227], ["O", 0.0419, 0.2052, 0.9571], ["O", 0.239, 0.3414, 0.4764], ["O", 0.4442, 0.8924, 0.6342], ["O", 0.2281, 0.1655, 0.6391], ["O", 0.7831, 0.9828, 0.9512], ["Y", 0.7736, 0.0098, 0.4931], ["O", 0.2663, 0.0707, 0.9524], ["O", 0.4217, 0.3794, 0.6276], ["O", 0.1475, 0.6348, 0.989], ["O", 0.9059, 0.8876, 0.5846], ["O", 0.7191, 0.5766, 0.5765], ["O", 0.3024, 0.008, 0.8427], ["O", 0.5062, 0.9658, 0.8928], ["O", 0.1832, 0.9032, 0.6159], ["Y", 0.4845, 0.0243, 0.8226], ["Y", 0.2369, 0.2608, 0.9391], ["Y", 0.6551, 0.1031, 0.9126], ["Y", 0.0563, 0.0019, 0.578], ["Y", 0.8156, 0.1752, 0.8268], ["Y", 0.7386, 0.7716, 0.8143], ["O", 0.7315, 0.3204, 0.7863], ["O", 0.9126, 0.7896, 0.7742], ["Y", 0.5665, 0.2563, 0.6501], ["Y", 0.7889, 0.7616, 0.5555], ["O", 0.7152, 0.6338, 0.4802], ["O", 0.4505, 0.9872, 0.4756], ["Y", 0.096, 0.7795, 0.671], ["O", 0.1373, 0.601, 0.4595], ["O", 0.1183, 0.9287, 0.5136], ["O", 0.8923, 0.6299, 0.8386], ["O", 0.1837, 0.5738, 0.8533], ["O", 0.9509, 0.6356, 0.5422], ["Y", 0.0834, 0.2735, 0.511], ["O", 0.448, 0.652, 0.7045], ["Y", 0.076, 0.4566, 0.719], ["O", 0.724, 0.9605, 0.7857], ["O", 0.2613, 0.7121, 0.7899], ["Y", 0.0786, 0.4166, 0.853]]}, "definitions": "The barrier for holes is the channel's valence edge less the insulator's, and that for electrons is the insulator's conduction edge less the channel's. By our own rule, the glass's valence edge passes over one filled level for every 20 anions, which in oxides usually puts it 0.2 to 0.7 eV under the highest, and with nitrogen can put it further. Its conduction edge passes over up to as many empty levels that are spread over fewer than ten atoms.", "run_times": ["r²SCAN and HSE06 on the channel's crystal in our DFT code (8 atoms): 41 s on 16 vCPUs (AMD EPYC).", "melt, quench and vibrations of the glass with PET-MAD, 6 runs (100 atoms): 794 to 1,457 s each on 4 vCPUs (AMD EPYC, Intel Xeon).", "r²SCAN relaxation of the glass in our DFT code, 6 runs (100 atoms): 71 to 793 s each on 16 vCPUs (AMD EPYC, Intel Xeon).", "levels of the glass in our DFT code, once with HSE06 and twice with dielectric-dependent PBE0, 6 runs (100 atoms): 268 to 374 s each on 16 vCPUs (AMD EPYC, Intel Xeon).", "melt and quench of the insulator on the channel with PET-MAD, 10 runs (225 atoms): 452 to 1,203 s each on 16 vCPUs (AMD EPYC, Intel Xeon).", "r²SCAN relaxation of the stack in our DFT code, 10 runs (225 atoms): 166 to 620 s each on 16 vCPUs (AMD EPYC, Intel Xeon)."]}